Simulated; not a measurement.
{"material": "amorphous SiO₂/largely crystalline HfO₂ with an oxide layer of 75% Ag and 25% Be", "family": "dipole layers between amorphous silica and largely crystalline hafnia", "design": {"dopant": "Be", "codopant": "Ag", "share": 75}, "added_cations_1e14_per_cm2": {"Ag": 5.44, "Be": 1.81}, "method": "Learned potentials made this structure. NEP89 quenched the two films, and PET-MAD relaxed them, and then, with every mass set to 25 u, melted the middle of the stack at 5000 K, held it at 3200 K for 4.5 ps, cooled it to 1400 K in 9 ps and then to 100 K, and relaxed it. r²SCAN at 500 eV (PAW, Γ point, dipole correction) then relaxed it for up to 12 steps, towards 0.12 eV/Å. Atoms tagged 0 stayed where the potentials put them, and those tagged 2 moved as one body. The undoped stacks' and crystalline oxides' values were calculated beforehand in the DFT code, with the same PAW files. A threshold shift is the vacuum step of a blank, which is the same stack with a layer of HfO₂, less this stack's.", "check_against_measurements": "This method missed its check: for six elements, differences between mean shifts were 0.32 V off, where 0.25 was allowed and predicting no change gives 0.44. That supports a large change's direction, and not its size. The other quantities are unchecked. No measured shift was compared for Ag. No measured shift was compared for Be.", "limits": "There is no silicon channel, gate metal or fixed charge, and the layer was put at the interface by hand. The potentials have no explicit long-range electrostatics. PET-MAD's energies favour large dipoles more than r²SCAN's do, so it probably exaggerates differences between layers. The slab's free faces can set its gap. The melt's height is fixed by an assumed volume for each oxide, which the added thickness mostly repeats.", "note": "This is one small glass. Its step scatters from glass to glass by 0.6 to 1.2 V, depending on the layer, so only the mean of many is a prediction. A state's shares are as the DFT code divides it among the atoms, and another division would give other shares.", "zero_of_the_shifts": "The blank only adds HfO₂ to HfO₂, which should shift nothing, yet its vacuum step lies 0.26 ± 0.05 V from that of the stack with no layer, for an unknown cause. So the zero of these shifts is unsure by about that much, and those from the blank were mostly more negative than the measured ones.", "threshold_shift_of_all_cells_V": {"mean": -0.872, "standard_error": 0.078, "cells": 122, "mean_from_the_stack_with_no_layer": -0.612}, "r2SCAN": {"vacuum_step_hafnia_less_silica_eV": -0.391, "slab_gap_eV": 2.346, "highest_filled_state_shares": {"Si": 0.01, "O": 0.44, "Hf": 0.01, "Ag": 0.53, "Be": 0.01}, "lowest_empty_state_shares": {"Si": 0.03, "O": 0.38, "Hf": 0.05, "Ag": 0.53, "Be": 0.01}, "threshold_shift_V": -0.23, "largest_force_left_eV_per_angstrom": 0.056, "dopants": {"Ag": {"effective_coordination_number": 2.85, "oxygen_bond_angstrom": 2.311, "share_of_its_oxygens_on_Si": 0.4, "share_of_its_oxygens_on_Hf": 0.67}, "Be": {"effective_coordination_number": 2.78, "oxygen_bond_angstrom": 1.529, "share_of_its_oxygens_on_Si": 0.6, "share_of_its_oxygens_on_Hf": 0.2}}, "Si_O_Si_bridges": 45, "oxygens_on_one_Si": 6, "O_O_bonds": 0}, "structure_from_the_learned_potentials": {"cell_angstrom": [10.5, 10.5, 29.0], "elements": "Si O O Si Si O O O O Si O O O Si O Si O Si O O O O Si O Si Si Si Si O O Si O O O Si Si Si Si O O O O Si O O O Si O O O O O O O O Si O O O O O O O O O Si O Si O Si O Si O O O Hf O O Hf O Hf Hf Hf O O Hf Hf O Hf O O O Hf O Hf O O O O O Hf Hf O O Hf O Hf O O O O O O Hf Hf O O Hf O O O O O Hf O Hf O O O Hf O Hf O O O Hf Hf O O Hf O O O O Ag Be Ag Ag Ag O Ag O Ag O Be O O", "tags": "0111101011101010110111000111001100110100100001010011111111011110001000012122112121212112222112111121222122111121111221221211222222122112121121211111111111111", "positions_angstrom": [[6.169, 8.598, 8.827], [0.65, 10.469, 11.754], [9.822, 3.146, 10.071], [9.705, 10.028, 11.246], [8.097, 5.993, 12.383], [3.147, 6.063, 7.068], [0.273, 5.517, 10.79], [7.966, 6.501, 6.324], [5.43, 8.106, 10.164], [7.922, 8.576, 13.354], [7.009, 5.471, 13.462], [3.481, 0.656, 8.487], [3.703, 4.765, 13.76], [1.668, 5.991, 7.758], [7.661, 9.11, 14.822], [1.436, 3.488, 6.458], [2.131, 9.522, 13.609], [1.739, 0.415, 12.874], [7.749, 8.847, 9.018], [9.926, 3.336, 14.894], [5.026, 1.175, 10.514], [4.051, 8.459, 12.327], [9.06, 3.06, 6.804], [9.16, 4.525, 7.449], [2.323, 1.757, 8.675], [10.171, 4.122, 11.303], [4.069, 4.879, 12.192], [1.699, 6.249, 10.805], [2.502, 4.258, 5.445], [5.231, 5.897, 5.668], [8.636, 7.688, 9.807], [8.828, 4.598, 12.049], [0.892, 1.212, 9.197], [1.892, 6.64, 9.238], [5.312, 7.69, 11.706], [10.432, 2.539, 13.605], [6.396, 6.218, 6.812], [2.688, 8.092, 13.095], [6.425, 4.864, 7.749], [9.197, 1.808, 7.838], [8.863, 7.25, 13.196], [5.918, 7.503, 7.667], [6.14, 3.351, 7.172], [2.119, 2.193, 7.123], [5.834, 2.175, 8.241], [2.914, 2.672, 9.903], [3.899, 4.96, 6.095], [6.534, 8.263, 12.595], [10.445, 3.09, 5.864], [4.702, 3.563, 6.423], [4.91, 5.783, 15.876], [2.984, 1.194, 12.175], [1.727, 7.416, 11.949], [0.632, 3.472, 12.436], [5.091, 6.088, 11.827], [3.841, 2.105, 11.141], [4.584, 3.379, 11.825], [9.092, 0.596, 10.204], [7.493, 2.953, 6.289], [2.802, 5.167, 11.244], [7.856, 6.72, 10.893], [9.764, 8.547, 10.6], [9.198, 1.837, 12.852], [9.209, 6.753, 8.655], [0.376, 6.528, 6.837], [5.028, 0.92, 8.906], [8.599, 9.891, 12.526], [9.854, 1.72, 9.32], [5.696, 10.062, 8.406], [9.309, 6.097, 7.207], [1.32, 4.409, 7.818], [3.479, 5.706, 15.084], [7.326, 10.232, 21.737], [5.647, 6.333, 19.575], [2.072, 2.497, 23.502], [5.576, 3.868, 22.027], [7.337, 3.622, 17.884], [0.31, 8.869, 17.929], [3.828, 6.452, 23.13], [2.053, 8.857, 19.911], [2.076, 3.867, 22.029], [5.531, 10.092, 18.086], [9.075, 9.118, 22.03], [5.559, 8.842, 19.852], [5.578, 5.306, 23.553], [7.322, 2.228, 19.388], [0.267, 7.484, 19.398], [7.324, 7.706, 21.546], [0.328, 6.453, 23.13], [0.323, 7.705, 21.545], [9.076, 7.748, 23.503], [3.754, 5.908, 18.132], [2.044, 10.132, 18.339], [5.577, 0.057, 23.552], [1.95, 4.943, 18.067], [4.082, 3.426, 17.682], [2.15, 3.61, 19.729], [9.038, 3.614, 19.898], [2.073, 7.747, 23.505], [0.34, 0.819, 17.875], [2.075, 9.117, 22.031], [7.327, 6.453, 23.129], [3.82, 7.705, 21.546], [7.355, 8.919, 17.963], [0.326, 1.204, 23.127], [0.326, 10.231, 21.739], [0.348, 2.222, 19.408], [9.022, 6.335, 19.692], [0.186, 6.103, 17.76], [2.984, 7.153, 14.392], [0.322, 2.455, 21.543], [3.764, 8.785, 17.948], [0.225, 3.615, 17.946], [9.04, 4.876, 18.304], [7.298, 7.512, 19.398], [9.076, 0.056, 23.553], [3.819, 2.455, 21.544], [5.531, 4.913, 18.089], [0.327, 4.982, 21.74], [2.076, 0.056, 23.554], [7.385, 6.106, 17.693], [5.573, 2.498, 23.498], [1.928, 6.357, 19.6], [3.8, 7.43, 19.452], [2.078, 5.305, 23.555], [3.826, 1.204, 23.128], [9.073, 2.498, 23.499], [3.826, 4.981, 21.74], [5.573, 7.748, 23.501], [9.076, 3.869, 22.027], [5.608, 1.088, 19.503], [7.326, 1.204, 23.126], [3.825, 10.231, 21.74], [2.071, 1.083, 19.739], [9.08, 1.091, 19.72], [5.575, 9.119, 22.029], [3.845, 2.246, 19.348], [7.321, 2.457, 21.543], [5.564, 3.635, 19.825], [9.098, 10.157, 18.301], [9.077, 5.307, 23.553], [9.075, 8.876, 19.898], [7.327, 4.984, 21.737], [3.696, 0.778, 17.851], [6.858, 3.287, 13.85], [6.714, 10.347, 15.062], [5.325, 7.974, 15.835], [8.447, 2.279, 16.118], [4.865, 1.996, 16.028], [7.508, 0.912, 17.726], [10.367, 5.352, 15.539], [2.272, 5.16, 16.01], [7.434, 5.913, 15.528], [5.554, 10.208, 16.034], [8.162, 0.862, 13.222], [7.004, 1.078, 14.17], [1.064, 1.398, 13.962]]}, "structure_after_r2SCAN": {"cell_angstrom": [10.5, 10.5, 29.0], "elements": "Si O O Si Si O O O O Si O O O Si O Si O Si O O O O Si O Si Si Si Si O O Si O O O Si Si Si Si O O O O Si O O O Si O O O O O O O O Si O O O O O O O O O Si O Si O Si O Si O O O Hf O O Hf O Hf Hf Hf O O Hf Hf O Hf O O O Hf O Hf O O O O O Hf Hf O O Hf O Hf O O O O O O Hf Hf O O Hf O O O O O Hf O Hf O O O Hf O Hf O O O Hf Hf O O Hf O O O O Ag Be Ag Ag Ag O Ag O Ag O Be O O", "tags": "0111101011101010110111000111001100110100100001010011111111011110001000012122112121212112222112111121222122111121111221221211222222122112121121211111111111111", "positions_angstrom": [[6.169, 8.598, 8.827], [0.595, 10.527, 11.746], [9.784, 3.158, 10.056], [9.664, 10.044, 11.238], [8.033, 6.046, 12.372], [3.147, 6.063, 7.068], [0.196, 5.563, 10.75], [7.966, 6.501, 6.324], [5.392, 8.081, 10.116], [7.792, 8.669, 13.329], [6.909, 5.521, 13.403], [3.481, 0.656, 8.487], [3.624, 4.792, 13.783], [1.668, 5.991, 7.758], [7.442, 9.28, 14.745], [1.436, 3.488, 6.458], [2.084, 9.62, 13.576], [1.68, 0.514, 12.853], [7.749, 8.847, 9.018], [9.904, 3.494, 14.823], [5.006, 1.216, 10.51], [3.95, 8.61, 12.163], [9.06, 3.06, 6.804], [9.16, 4.525, 7.449], [2.323, 1.757, 8.675], [10.11, 4.161, 11.277], [3.975, 4.923, 12.212], [1.624, 6.284, 10.796], [2.502, 4.258, 5.445], [5.231, 5.897, 5.668], [8.634, 7.695, 9.803], [8.784, 4.655, 12.05], [0.892, 1.212, 9.197], [1.892, 6.64, 9.238], [5.209, 7.754, 11.665], [10.388, 2.624, 13.582], [6.396, 6.218, 6.812], [2.616, 8.222, 12.968], [6.425, 4.864, 7.749], [9.197, 1.808, 7.838], [8.741, 7.332, 13.212], [5.918, 7.503, 7.667], [6.14, 3.351, 7.172], [2.119, 2.193, 7.123], [5.834, 2.175, 8.241], [2.92, 2.717, 9.856], [3.899, 4.96, 6.095], [6.439, 8.316, 12.531], [10.445, 3.09, 5.864], [4.702, 3.563, 6.423], [4.752, 6.034, 15.796], [2.921, 1.274, 12.132], [1.635, 7.51, 11.87], [0.595, 3.52, 12.387], [4.95, 6.17, 11.854], [3.82, 2.16, 11.118], [4.533, 3.448, 11.806], [9.066, 0.602, 10.18], [7.493, 2.953, 6.289], [2.684, 5.191, 11.296], [7.827, 6.75, 10.875], [9.756, 8.562, 10.596], [9.18, 1.886, 12.83], [9.209, 6.753, 8.655], [0.376, 6.528, 6.837], [5.028, 0.92, 8.906], [8.53, 9.94, 12.481], [9.854, 1.72, 9.32], [5.696, 10.062, 8.406], [9.309, 6.097, 7.207], [1.32, 4.409, 7.818], [3.336, 5.857, 15.0], [7.022, 10.804, 21.528], [5.338, 6.895, 19.384], [1.768, 3.068, 23.293], [5.272, 4.44, 21.818], [7.046, 4.182, 17.683], [0.005, 9.424, 17.713], [3.524, 7.023, 22.921], [1.752, 9.428, 19.683], [1.771, 4.438, 21.82], [5.235, 10.629, 17.89], [8.771, 9.69, 21.821], [5.248, 9.403, 19.637], [5.274, 5.878, 23.344], [7.017, 2.795, 19.19], [-0.02, 8.046, 19.186], [7.02, 8.278, 21.336], [0.024, 7.025, 22.921], [0.019, 8.277, 21.336], [8.771, 8.32, 23.294], [3.448, 6.49, 17.911], [1.746, 10.692, 18.098], [5.273, 0.628, 23.344], [1.668, 5.478, 17.925], [3.8, 3.958, 17.531], [1.848, 4.164, 19.544], [8.734, 4.174, 19.694], [1.768, 8.318, 23.296], [0.03, 1.38, 17.67], [1.771, 9.689, 21.822], [7.023, 7.025, 22.92], [3.516, 8.277, 21.337], [7.069, 9.47, 17.782], [0.022, 1.776, 22.918], [0.021, 10.803, 21.53], [0.042, 2.769, 19.205], [8.738, 6.905, 19.5], [-0.092, 6.64, 17.553], [2.965, 7.269, 14.216], [0.018, 3.026, 21.334], [3.468, 9.321, 17.72], [-0.078, 4.166, 17.761], [8.749, 5.451, 18.125], [6.998, 8.063, 19.205], [8.771, 0.628, 23.344], [3.515, 3.026, 21.335], [5.231, 5.451, 17.92], [0.023, 5.554, 21.531], [1.772, 0.627, 23.345], [7.091, 6.669, 17.522], [5.269, 3.07, 23.29], [1.634, 6.916, 19.424], [3.496, 7.992, 19.247], [1.774, 5.877, 23.346], [3.522, 1.776, 22.919], [8.769, 3.07, 23.29], [3.522, 5.553, 21.531], [5.269, 8.319, 23.292], [8.772, 4.44, 21.818], [5.32, 1.639, 19.298], [7.022, 1.776, 22.917], [3.521, 10.802, 21.531], [1.776, 1.635, 19.503], [8.769, 1.649, 19.509], [5.271, 9.69, 21.82], [3.558, 2.776, 19.156], [7.017, 3.029, 21.334], [5.274, 4.18, 19.644], [8.8, 10.705, 18.107], [8.773, 5.878, 23.344], [8.788, 9.436, 19.692], [7.022, 5.555, 21.528], [3.425, 1.323, 17.628], [6.709, 3.359, 13.784], [6.498, 10.561, 14.894], [4.942, 8.332, 15.79], [8.33, 2.681, 16.034], [4.693, 2.493, 15.84], [7.19, 1.469, 17.514], [10.168, 5.614, 15.345], [2.039, 5.457, 15.858], [7.214, 6.21, 15.415], [5.311, 10.582, 15.839], [8.091, 0.946, 13.116], [6.853, 1.196, 13.922], [1.024, 1.487, 13.957]]}, "run_times": ["melt and quench of 2 cells with the learned potential PET-MAD, 64 runs (157 atoms): 2,013 to 5,368 s each on 4 vCPUs (AMD EPYC, Intel Xeon).", "r²SCAN relaxation, 124 runs (157 atoms): 107 to 749 s each on 16 vCPUs (AMD EPYC, Intel Xeon).", "HSE06 single point, 4 runs (157 atoms): 592 to 692 s each on 16 vCPUs (AMD EPYC)."]}